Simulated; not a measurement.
{"formula": "AgCuIn2Se4", "space_group": "I-4", "property": "relaxed structure and formation energy", "method": {"name": "r²SCAN+rVV10", "program": "dft", "known_error": "On compounds with a large volume per atom in our tests, it missed measured formation enthalpies by 0.06 eV per atom and volumes by 1.7% on average. Its competing phases and elements may have used one too. Put on one zero, their energies agreed within 0.13 meV per atom in nine of ten, but about one magnetic run in fifty ended in another state."}, "notes": ["A learned potential took the relaxation's first steps, and DFT finished it. No distortion of lower symmetry was looked for, except any that an order of spins or orbitals brings, so the crystal may be unstable against one.", "The hull is built from a list of measured and predicted phases of these elements, in the same method. Most of those were relaxed by a learned potential and then loosely by DFT, which in a few left the potential's cell as it was.", "In our tests the cohesive energies of 22 transition metals missed by 0.4 eV per atom on average, and a compound carries its elements' errors in proportion.", "A label such as In1 counts that element's sites, in the structure's order.", "The formation energy is relative to fcc Ag, fcc Cu, fcc In and trigonal Se.", "Our list of phases has no other structure of this formula, so none was compared.", "The relaxed crystal is itself among the listed phases, one from the Materials Project.", "r²SCAN+rVV10 puts Cu's and Ag's filled d levels too high, so such a compound's gap is typically 0.6 to 1.1 eV too narrow, and can close."], "caution": "Some of these results are doubtful; see the notes after them.", "values": {"formation_energy_eV_per_atom": -0.513, "energy_above_hull_meV_per_atom": 4, "cohesive_energy_eV_per_atom": 3.44, "band_gap_eV": 0.11, "gap_is_direct": true, "least_direct_gap_eV": 0.11, "density_g_per_cm3": 5.76, "volume_Å3_per_atom": 25.84, "magnetic_order": "none", "dimensions_of_bonding": 3, "is_polar": false, "nearest_neighbours_Å": {"Cu–Se": 2.41, "In–Se": 2.6, "Ag–Se": 2.62}, "neighbours": {"Ag": "4 Se at 2.62 Å [AgSe₄ tetrahedron]", "Cu": "4 Se at 2.41 Å [CuSe₄ tetrahedron]", "In1": "4 Se at 2.60 Å [InSe₄ tetrahedron]", "In2": "4 Se at 2.61 Å [InSe₄ tetrahedron, angles 107 to 116°]", "Se": "1 Cu at 2.41 Å, 2 In at 2.60 and 2.61 Å and 1 Ag at 2.62 Å"}, "lowest_mixture_of_other_formulas": [{"formula": "AgInSe2", "space_group": "I-42d", "share_of_atoms": 0.5, "formation_energy_eV_per_atom": -0.499, "structure_is_from": "the Materials Project"}, {"formula": "CuInSe2", "space_group": "I-42d", "share_of_atoms": 0.5, "formation_energy_eV_per_atom": -0.537, "structure_is_from": "the Materials Project"}], "energy_above_that_mixture_meV_per_atom": 4}, "measured": ["Measured on In2CuAgSe4 (alloy, I-42d): band gap 1.09 eV (film, 300 K, optical transmission)."], "structure": {"cell": {"a": 5.911, "c": 11.831}, "sites": [["Ag", "2a", 0, 0, 0], ["Cu", "2c", 0, 0.5, 0.25], ["In", "2b", 0, 0, 0.5], ["In", "2d", 0, 0.5, 0.75], ["Se", "8g", 0.2338, 0.263, 0.3678]], "relaxed_in": "r²SCAN+rVV10", "before_relaxation": {"source": "a calculated one from the Materials Project", "space_group": "I-4", "cell": {"a": 6.044, "c": 11.912}, "sites": [["Ag", "2a", 0, 0, 0], ["Cu", "2c", 0, 0.5, 0.25], ["In", "2b", 0, 0, 0.5], ["In", "2d", 0, 0.5, 0.75], ["Se", "8g", 0.2351, 0.2637, 0.3681]]}}, "notes_on_the_results": {"notes": ["With a gap as narrow as this crystal's, r²SCAN+rVV10 can put the wrong valley lowest, as it does in Ge.", "Through its 4 Se, Ag shares corners with 4 Cu and 8 In. Through its 4 Se, Cu shares corners with 4 Ag and 8 In. Through its 4 Se, each In shares corners with 4 Ag, 4 Cu and 4 In (In–Se–In 107°).", "No moments survive from a start with parallel spins.", "The band gap is direct, at Γ."]}, "run_times": {"relaxation_and_ground_state": ["r²SCAN+rVV10 single point, 5 runs (8 atoms): from 9 s (75 k-points, light settings) to 22 s (256 k-points) on 4 vCPUs (AMD EPYC), summing to 80 s.", "r²SCAN+rVV10 relaxation (8 atoms, 200 k-points, 5 steps): 12 s on 16 vCPUs (AMD EPYC).", "r²SCAN+rVV10 single point with band energies (8 atoms, 128 k-points, bands at 97 k-points): 15 s on 16 vCPUs (Intel Xeon).", "r²SCAN+rVV10 single point with band energies, 2 runs (8 atoms, 128 k-points, bands at 3 k-points): 13 to 14 s each on 4 vCPUs (AMD EPYC).", "Together these used 14 vCPU-minutes."]}}